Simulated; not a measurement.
{"series": "Rh(CH2CHCHCH2)(Cp)* → Rh(cyclo[CCHCHCHCH])(CH2CHCHCH2)* + H* (Cp is cyclopentadienyl, C5H5) on Rh(111)", "what_changes": "the layer that covers the face", "about": "These values are gathered from the members' own records, and the series may have further members that aren't given here. A pair of members is compared in the methods that have both. The methods disagree on it if two put it in opposite orders, each by more than any stated margin, and it's otherwise too close to tell if one is within that margin. Signs are counted likewise. A percentage is null where the mean size is within the margin. Agreement between methods doesn't show that they're right.", "quantities": [{"quantity": "the top above the free molecule, in eV", "methods_and_checks": ["Plane-wave PAW DFT. rev-vdW-DF2 made the structures and vibrations, from starts that learned potentials proposed, and r²SCAN+rVV10, optB88-vdW and RPBE are single points on those structures. optB88-vdW is close kin to rev-vdW-DF2, so their agreement shows little. RPBE has no dispersion, so it binds large fragments too weakly, to the slab and to each other. A star marks what is adsorbed. Energies are electronic, with no zero-point energy unless they say so. PET-MAD ran with D3 dispersion. A covered cell keeps its whole layer, and no barrier to getting through that is counted. Against 15 barriers of small molecules on Ru, Rh, Ir and NiAl, derived from measurements (three are those of functionals that match molecular beams, one of them RPBE), the mean absolute error was 0.41 eV (46% of the mean size) in rev-vdW-DF2, 0.50 (55%) in r²SCAN+rVV10, 0.35 (39%) in optB88-vdW and 0.16 (18%) in RPBE. On average rev-vdW-DF2 put the 7 from the gas 0.56 eV (77%) too low, the 5 splittings on the surface 0.29 eV (31%) too low and the 3 recombinations 0.28 eV (22%) too high. In rev-vdW-DF2, 29 differences between them of over 0.2 eV (0.87 on average) were 58% off, and 86% had the right sign. So rev-vdW-DF2 missed our pass mark (0.2 eV and 25%, with differences under 50% off and 85% right in sign). RPBE met it. Trends between faces are barely tested. No measured case had a halogen, a precursor or a large ligand, or was on Mo or a silicide. That check is of clean faces. Among spectators only two values were checked, water's binding among O on Ru and CO's barrier to burning among O on Rh (with 0.44 of a layer, against the measured 0.5), and the mean absolute error was 0.18 eV (20% of the mean size) in rev-vdW-DF2, 0.33 (37%) in r²SCAN+rVV10, 0.18 (21%) in optB88-vdW and 0.27 (30%) in RPBE. These are too few for a pass."], "members": [{"member": "none", "rev-vdW-DF2": -2.3, "r²SCAN+rVV10": -2.75, "optB88-vdW": -2.22, "RPBE": 0.12}, {"member": "(Cp)*, 3 in the cell, or 1.9 a nm² (Cp is cyclopentadienyl, C5H5)", "note": "Its own record lists doubts.", "rev-vdW-DF2": -1.14, "r²SCAN+rVV10": -1.61, "optB88-vdW": -1.05, "RPBE": 2.04}, {"member": "NH*, 9 in the cell, or 5.7 a nm²", "note": "Its own record lists doubts.", "rev-vdW-DF2": -0.59, "r²SCAN+rVV10": -1.07, "optB88-vdW": -0.52, "RPBE": 2.14}, {"member": "CO*, 12 in the cell, or 7.6 a nm²", "note": "Its own record lists doubts.", "rev-vdW-DF2": -1.76, "r²SCAN+rVV10": -2.32, "optB88-vdW": -1.68, "RPBE": 1.92}, {"member": "O*, 16 in the cell, or 10.2 a nm²", "note": "On the lowest proposed path DFT couldn't converge this step's saddle, so the barrier is only an estimate, which may be too high or too low. Its own record lists doubts.", "r²SCAN+rVV10": -1.62, "optB88-vdW": -0.82, "RPBE": 2.17}, {"member": "H*, 20 in the cell, or 12.7 a nm²", "note": "Its own record lists doubts.", "rev-vdW-DF2": -0.47, "r²SCAN+rVV10": -0.73, "optB88-vdW": -0.57, "RPBE": 1.41}]}]}